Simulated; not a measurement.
{"material": "Y₂Au on Si(001)", "family": "metallic compounds on silicon and germanium", "design": {"semiconductor": "Si", "face": "(001)", "contact": "Y2Au"}, "name": "Y₂Au on Si(001)", "semiconductor": "Si", "semiconductor_face": "(001)", "contact": "Y2Au", "contact_structure": "relaxed from COD 2018284", "contact_space_group": "Pnma", "spin": "none, so any magnetic order is left out", "terminating_element": null, "segregated_element": null, "method": "Periodic cells of alternating semiconductor and contact, each with two interfaces and its own orientation of the contact, which takes the strain. The learned potential PET-MAD chose each cell's endings and arrangement. Our DFT code then relaxed all but the semiconductor's middle in r²SCAN (PAW, 480 eV). A barrier joins r²SCAN's Fermi level to the bulk's HSE06 band edges through the electrostatic potential in that middle, with spin–orbit coupling in the valence edge. It and the interface energy are means of the cell's two interfaces. The interface energy is against the bulk semiconductor and the strained contact, whose strain energy is the learned potential's, at the chemical potentials given, which are in the middle of any range that is left free, and against the pure element for any added atoms. That with no reservoir has each cell at the potentials that favour it least, of those that the two crystals allow. A relaxation has settled once its forces are under 0.12 eV/Å and the next step promises under 0.03 eV, or once they are under 0.35 eV/Å and two steps have gained under 0.03 eV.", "check_against_measurements": {"summary": "This method failed its comparison with measurements on such contacts. Against published barriers of 12 compound contacts on Si and Ge, half of them sputtered nitrides and most with one reading, it was 0.30 eV off (root mean square). The difference between two contacts was 0.36 eV off, which is worse than the 0.26 eV of predicting none, and had the right sign in only 7 of 18 pairs that differ by 0.2 eV or more. Three of the nitrides, including the worst miss, had an amorphous layer at the interface, which the calculation lacks, but it fails without them too. SiGe and interface energies are unchecked. So these values are this method's, and aren't known to be a real contact's.", "properties": {}}, "notes": ["every interface is clean and at 0 K; the search lets the outer 3 to 4 Å of each crystal mix, which for a reactive metal can take up most or all of the contact, as that may be only 11 Å thick", "the search is short and can miss the lowest arrangement, and the barriers have no image lowering or band bending", "the k-mesh is shifted to leave out the zone's centre, so states at a band's very edge aren't sampled; a negative barrier means that the Fermi level lies in the band, and its size is rough", "VASP supplied the band edges' small steps from the k-mesh to the true extrema, and the spin–orbit shift"], "caution": "Some of these results are doubtful; see the notes after them.", "electron_barrier_eV": 0.11, "hole_barrier_eV": 1.01, "hse06_band_gap_eV": 1.12, "interface_energy_J_per_m2": -0.12, "interface_energy_with_no_reservoir_J_per_m2": 0.06, "values_are": "means over the cells", "cells_without_a_result": 0, "barrier_standard_error_eV": 0.14, "barrier_standard_error_is": "from the 0.14 eV by which such a contact's cells usually scatter", "chemical_potentials_against_the_elements_eV": {"Si": 0.0, "Y": -0.55, "Au": -1.1}, "cells": [{"contact_face": "(110)", "contact_strains_percent": [-1.2, -3.6], "area_angstrom2": 74.0, "formula": "Au14Si91Y31", "electron_barrier_eV": 0.11, "hole_barrier_eV": 1.01, "interface_energy_J_per_m2": -0.12, "k_mesh": [4, 4, 1], "largest_force_eV_per_angstrom": 0.097, "relaxation_settled": true, "thickest_mixed_layer_angstrom": 2.7, "contact_atoms": 45, "contact_atoms_over_3.6_angstrom_from_the_semiconductors": 24, "structure_from_the_learned_potential": {"lattice_angstrom": [[3.846, 7.693, 0.0], [-7.693, 3.846, 0.0], [-0.656, 4.921, 39.878]], "species": ["Au", "Au", "Y", "Y", "Au", "Au", "Si", "Y", "Y", "Y", "Y", "Y", "Si", "Si", "Si", "Si", "Si", "Si", "Si", "Si", "Si", "Si", "Si", "Si", "Si", "Si", "Si", "Si", "Si", "Si", "Si", "Si", "Si", "Si", "Si", "Si", "Si", "Si", "Si", "Si", "Si", "Si", "Si", "Si", "Si", "Si", "Si", "Si", "Si", "Si", "Si", "Si", "Si", "Si", "Si", "Si", "Si", "Si", "Si", "Si", "Si", "Si", "Si", "Si", "Si", "Si", "Si", "Si", "Si", "Si", "Si", "Si", "Si", "Si", "Si", "Si", "Si", "Si", "Si", "Si", "Si", "Si", "Si", "Si", "Si", "Si", "Si", "Si", "Si", "Si", "Si", "Si", "Si", "Si", "Si", "Si", "Si", "Y", "Si", "Si", "Si", "Si", "Y", "Y", "Y", "Y", "Si", "Y", "Au", "Au", "Y", "Y", "Au", "Au", "Y", "Y", "Y", "Y", "Au", "Au", "Y", "Y", "Y", "Y", "Au", "Au", "Y", "Y", "Y", "Y", "Au", "Au", "Y", "Y", "Y", "Y"], "cartesian_positions_angstrom": [[1.527, 4.212, -15.612], [-2.988, 11.075, -15.488], [-1.194, 5.544, -15.727], [-3.475, 7.933, -14.877], [-3.551, 4.274, -14.279], [-0.156, 7.68, -14.032], [-0.147, 3.768, -13.793], [-5.869, 5.586, -13.173], [1.872, 5.81, -12.858], [-1.992, 1.916, -12.812], [-1.911, 9.678, -12.517], [-1.863, 5.765, -12.293], [-3.976, 7.69, -11.816], [3.784, 7.716, -11.654], [-3.88, 3.882, -11.591], [0.12, 3.765, -11.489], [0.072, 7.718, -11.478], [-3.916, 9.594, -10.273], [-3.934, 5.834, -10.242], [0.016, 1.827, -10.169], [-3.807, 1.98, -10.151], [0.093, 5.761, -10.136], [-1.961, 9.609, -8.898], [-1.948, 5.778, -8.901], [-1.898, 1.946, -8.801], [-5.774, 5.771, -8.799], [1.976, 5.765, -8.768], [-1.922, 7.693, -7.526], [-5.772, 3.825, -7.495], [-1.928, 3.876, -7.489], [1.931, 7.711, -7.455], [-5.761, 7.683, -7.44], [-0.011, 7.694, -6.129], [-3.851, 3.843, -6.127], [-3.824, 7.689, -6.12], [-7.681, 3.848, -6.114], [-0.009, 3.855, -6.115], [0.0, 9.616, -4.76], [-3.846, 5.77, -4.76], [-3.846, 9.616, -4.76], [0.0, 1.923, -4.76], [0.0, 5.77, -4.76], [1.923, 5.77, -3.4], [-1.923, 1.923, -3.4], [-1.923, 5.77, -3.4], [-1.923, 9.616, -3.4], [-5.77, 5.77, -3.4], [1.923, 7.693, -2.04], [-1.923, 3.846, -2.04], [-1.923, 7.693, -2.04], [-5.77, 3.846, -2.04], [-5.77, 7.693, -2.04], [-3.846, 7.693, -0.68], [-7.693, 3.846, -0.68], [0.0, 3.846, -0.68], [0.0, 7.693, -0.68], [-3.846, 3.846, -0.68], [-3.846, 9.616, 0.68], [0.0, 1.923, 0.68], [0.0, 5.77, 0.68], [0.0, 9.616, 0.68], [-3.846, 5.77, 0.68], [-1.923, 5.77, 2.04], [-1.923, 9.616, 2.04], [-5.77, 5.77, 2.04], [1.923, 5.77, 2.04], [-1.923, 1.923, 2.04], [-1.923, 7.693, 3.4], [-5.77, 3.846, 3.4], [-5.77, 7.693, 3.4], [1.923, 7.693, 3.4], [-1.923, 3.846, 3.4], [0.0, 3.846, 4.76], [0.0, 7.693, 4.76], [-3.846, 3.846, 4.76], [-3.846, 7.693, 4.76], [-3.846, 11.539, 4.76], [-0.034, 5.767, 6.113], [-0.006, 9.608, 6.121], [-3.859, 5.776, 6.136], [-3.808, 9.626, 6.11], [0.001, 1.913, 6.127], [1.926, 5.78, 7.386], [-1.933, 1.943, 7.482], [-5.783, 5.718, 7.5], [-1.9, 9.567, 7.508], [-1.945, 5.83, 7.524], [-5.742, 7.719, 8.717], [1.822, 7.663, 8.784], [-1.926, 3.9, 8.831], [-5.727, 3.764, 8.867], [-1.917, 7.712, 8.984], [-3.917, 11.239, 10.018], [0.105, 4.128, 10.054], [-3.964, 7.581, 10.227], [-3.821, 3.795, 10.328], [0.028, 7.762, 10.407], [-1.341, 2.001, 10.951], [-4.273, 9.545, 11.545], [-0.238, 5.723, 11.639], [-3.982, 5.688, 11.712], [-3.959, 1.97, 11.951], [-6.186, 3.892, 12.289], [-2.192, 7.757, 12.551], [1.618, 3.729, 12.732], [1.408, 7.359, 13.292], [-0.395, 1.928, 13.611], [-1.831, 4.494, 13.854], [-3.932, 9.698, 14.131], [-4.466, 5.417, 14.332], [-0.585, 9.6, 15.013], [-6.804, 4.316, 15.75], [-0.834, 6.557, 15.714], [-1.702, 1.86, 15.796], [-3.396, 7.85, 16.163], [1.858, 6.528, 16.661], [-3.737, 4.627, 17.167], [-0.266, 3.874, 17.259], [-5.372, 6.816, 18.133], [-2.004, 10.07, 17.884], [-3.019, 1.577, 18.308], [0.399, 0.893, 19.086], [-1.414, 6.784, 19.014], [-4.294, 9.08, 19.498], [1.169, 6.991, 20.254], [-2.068, 3.847, 19.772], [-4.219, 5.638, 20.591], [0.505, 4.124, 21.03], [-1.232, 9.982, 20.892], [-1.722, 1.571, 21.689], [-6.606, 4.648, 22.056], [-3.186, 7.963, 21.947], [-0.68, 7.076, 23.024], [2.708, 6.219, 22.928], [-2.59, 4.297, 23.548], [-5.148, 6.751, 23.798]]}, "structure_relaxed_in_r2scan": {"lattice_angstrom": [[3.846, 7.693, 0.0], [-7.693, 3.846, 0.0], [-0.657, 4.946, 39.969]], "species": ["Au", "Au", "Y", "Y", "Au", "Au", "Si", "Y", "Y", "Y", "Y", "Y", "Si", "Si", "Si", "Si", "Si", "Si", "Si", "Si", "Si", "Si", "Si", "Si", "Si", "Si", "Si", "Si", "Si", "Si", "Si", "Si", "Si", "Si", "Si", "Si", "Si", "Si", "Si", "Si", "Si", "Si", "Si", "Si", "Si", "Si", "Si", "Si", "Si", "Si", "Si", "Si", "Si", "Si", "Si", "Si", "Si", "Si", "Si", "Si", "Si", "Si", "Si", "Si", "Si", "Si", "Si", "Si", "Si", "Si", "Si", "Si", "Si", "Si", "Si", "Si", "Si", "Si", "Si", "Si", "Si", "Si", "Si", "Si", "Si", "Si", "Si", "Si", "Si", "Si", "Si", "Si", "Si", "Si", "Si", "Si", "Si", "Y", "Si", "Si", "Si", "Si", "Y", "Y", "Y", "Y", "Si", "Y", "Au", "Au", "Y", "Y", "Au", "Au", "Y", "Y", "Y", "Y", "Au", "Au", "Y", "Y", "Y", "Y", "Au", "Au", "Y", "Y", "Y", "Y", "Au", "Au", "Y", "Y", "Y", "Y"], "cartesian_positions_angstrom": [[1.484, 4.042, -15.672], [-2.994, 10.996, -15.558], [-1.192, 5.506, -15.723], [-3.509, 7.918, -14.876], [-3.547, 4.221, -14.269], [-0.129, 7.673, -14.069], [-0.174, 3.752, -13.788], [-5.894, 5.555, -13.266], [1.873, 5.817, -12.874], [-1.989, 1.908, -12.759], [-1.928, 9.689, -12.572], [-1.852, 5.752, -12.293], [-3.984, 7.684, -11.835], [3.794, 7.736, -11.63], [-3.905, 3.886, -11.602], [0.14, 3.774, -11.504], [0.071, 7.725, -11.474], [-3.903, 9.602, -10.281], [-3.93, 5.83, -10.248], [0.02, 1.858, -10.157], [-3.83, 1.985, -10.161], [0.091, 5.772, -10.134], [-1.961, 9.616, -8.885], [-1.946, 5.776, -8.896], [-1.909, 1.955, -8.809], [-5.769, 5.773, -8.798], [1.977, 5.77, -8.785], [-1.922, 7.694, -7.523], [-5.77, 3.828, -7.489], [-1.929, 3.88, -7.486], [1.93, 7.714, -7.463], [-5.76, 7.689, -7.446], [-0.009, 7.693, -6.128], [-3.85, 3.844, -6.121], [-3.825, 7.69, -6.118], [-7.684, 3.85, -6.114], [-0.009, 3.856, -6.116], [0.0, 9.616, -4.76], [-3.846, 5.77, -4.76], [-3.846, 9.616, -4.76], [0.0, 1.923, -4.76], [0.0, 5.77, -4.76], [1.923, 5.77, -3.4], [-1.923, 1.923, -3.4], [-1.923, 5.77, -3.4], [-1.923, 9.616, -3.4], [-5.77, 5.77, -3.4], [1.923, 7.693, -2.04], [-1.923, 3.846, -2.04], [-1.923, 7.693, -2.04], [-5.77, 3.846, -2.04], [-5.77, 7.693, -2.04], [-3.846, 7.693, -0.68], [-7.693, 3.846, -0.68], [0.0, 3.846, -0.68], [0.0, 7.693, -0.68], [-3.846, 3.846, -0.68], [-3.846, 9.616, 0.68], [0.0, 1.923, 0.68], [0.0, 5.77, 0.68], [0.0, 9.616, 0.68], [-3.846, 5.77, 0.68], [-1.923, 5.77, 2.04], [-1.923, 9.616, 2.04], [-5.77, 5.77, 2.04], [1.923, 5.77, 2.04], [-1.923, 1.923, 2.04], [-1.923, 7.693, 3.4], [-5.77, 3.846, 3.4], [-5.77, 7.693, 3.4], [1.923, 7.693, 3.4], [-1.923, 3.846, 3.4], [0.0, 3.846, 4.76], [0.0, 7.693, 4.76], [-3.846, 3.846, 4.76], [-3.846, 7.693, 4.76], [-3.846, 11.539, 4.76], [-0.039, 5.766, 6.11], [-0.008, 9.607, 6.118], [-3.856, 5.775, 6.135], [-3.811, 9.629, 6.105], [-0.0, 1.912, 6.124], [1.922, 5.772, 7.38], [-1.929, 1.943, 7.476], [-5.781, 5.717, 7.494], [-1.901, 9.573, 7.505], [-1.944, 5.83, 7.528], [-5.735, 7.712, 8.71], [1.83, 7.656, 8.771], [-1.907, 3.9, 8.83], [-5.713, 3.773, 8.862], [-1.915, 7.713, 8.983], [-3.911, 11.211, 10.008], [0.122, 4.094, 10.072], [-3.982, 7.578, 10.238], [-3.826, 3.79, 10.339], [0.03, 7.761, 10.393], [-1.372, 1.969, 10.925], [-4.291, 9.534, 11.555], [-0.239, 5.722, 11.622], [-4.045, 5.694, 11.694], [-3.973, 1.982, 11.969], [-6.217, 3.9, 12.308], [-2.188, 7.726, 12.528], [1.621, 3.752, 12.87], [1.402, 7.346, 13.291], [-0.45, 1.901, 13.59], [-1.856, 4.469, 13.808], [-3.91, 9.7, 14.142], [-4.415, 5.455, 14.342], [-0.558, 9.566, 14.982], [-6.767, 4.362, 15.723], [-0.805, 6.551, 15.69], [-1.67, 1.98, 15.819], [-3.389, 7.88, 16.195], [1.906, 6.608, 16.599], [-3.695, 4.635, 17.121], [-0.236, 3.935, 17.317], [-5.35, 6.787, 18.161], [-2.03, 10.129, 17.895], [-3.04, 1.623, 18.32], [0.404, 0.93, 19.094], [-1.426, 6.811, 19.024], [-4.359, 9.099, 19.513], [1.122, 7.0, 20.28], [-2.029, 3.871, 19.802], [-4.204, 5.639, 20.61], [0.524, 4.085, 21.065], [-1.251, 9.987, 20.939], [-1.704, 1.535, 21.739], [-6.589, 4.617, 22.097], [-3.214, 7.994, 21.919], [-0.671, 7.028, 22.839], [2.697, 6.207, 23.046], [-2.602, 4.21, 23.645], [-5.127, 6.725, 23.816]]}}], "notes_on_the_results": {"notes": ["at electron barriers under 0.11 eV the Fermi level is inside r²SCAN's own conduction band, whose electrons may hold the barrier up", "in its cell the two crystals have mixed, so the interface isn't abrupt: the barrier there is that of the mixed layer found, and not of the contact's own crystal and face, and the interface energy includes the heat of that reaction, as far as this thin cell and short search let it go", "the search could add or remove atoms at the chemical potentials given, as if from a reservoir, and the interface energy includes what that gained; had the two crystals been their only source, with pure elements left over, the same cells would give 0.06 J/m², or less if those elements reacted in turn"]}, "run_times": ["structure search with the learned potential PET-MAD (136 atoms): 407 s on 16 vCPUs (Intel Xeon).", "r²SCAN relaxation in our DFT code (136 atoms): 150 s on 16 vCPUs (AMD EPYC).", "r²SCAN single point in our DFT code (136 atoms): 388 s on 16 vCPUs (AMD EPYC)."]}